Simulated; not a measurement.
{"formula": "CaHf4S8", "space_group": "R-3m", "property": "band gap", "method": {"name": "HSE06, without phonons or spin–orbit coupling", "program": "dft", "known_error": "In our tests HSE06 closed several narrow gaps, of up to 0.3 eV, and an optical one of 0.75 eV. A zero can also be false where the real crystal has a lower symmetry."}, "notes": ["The calculation keeps the crystal's symmetry, so it could miss a gap that needs orbitals or charges to order, or atoms to pair."], "structure": {"cell": {"a": 7.223, "c": 19.947}, "sites": [["Ca", "3a", 0, 0, 0], ["Hf", "3b", 0, 0, 0.5], ["Hf", "9d", 0.5, 0, 0.5], ["S", "6c", 0, 0, 0.2396], ["S", "18h", 0.1651, 0.8349, 0.5749]], "relaxed_in": "r²SCAN", "starting_structure": "a calculated one from the Alexandria database"}, "values": {"band_gap_eV": 0.0}, "ground_state": {"method": "r²SCAN", "program": "dft", "energy_above_hull_meV_per_atom": 0, "band_gap_eV": 0.0, "band_gap_with_spin_orbit_eV": 0.0, "magnetic_order": "none"}, "run_times": {"this_property": ["HSE06 single point with band energies (13 atoms, 4×4×4 k-mesh, bands at 3 k-points): 45 s on 16 vCPUs (AMD EPYC)."]}}